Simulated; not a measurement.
{"material": "amorphous Ta₆₅Hf₃₅ oxide", "nominal_atomic_percent": {"Hf": 10.53, "O": 69.92, "Ta": 19.55}, "how_its_cells_were_made": "The learned potential PET-MAD-S 1.6 cooled 6 melts of about 102 atoms (starting temperature 4500 K) at 98 to 99 K/ps, with its pressure corrected to DFT's, to 45% of their starting temperature, and then to 300 K in a few ps. VASP, in r²SCAN+rVV10 without spin, then relaxed each glass's atoms and volume at 0 K. Springs kept the hot anions from pairing. So fast a quench leaves more disorder than a real glass has, and the composition may really crystallise or unmix.", "cell": "Number 2 of 6. One cell's values scatter about the glass's.", "atoms_in_the_cell": {"Hf": 10, "O": 70, "Ta": 20}, "structure": {"method": "A learned potential's quench, last relaxed in r²SCAN+rVV10 by our DFT code.", "cubic_cell_side_angstrom": 11.164, "positions_angstrom": {"Hf": [[10.63, 1.3, 0.61], [8.1, 10.19, 9.91], [11.11, 9.08, 0.28], [3.43, 4.89, 9.76], [2.31, 5.62, 4.79], [2.75, 1.76, 0.25], [10.79, 6.11, 3.18], [4.46, 3.22, 3.71], [5.31, 0.44, 9.57], [6.43, 10.13, 1.67]], "O": [[1.02, 9.84, 4.42], [4.24, 4.78, 5.05], [9.99, 7.41, 0.0], [5.28, 5.02, 8.84], [8.2, 1.51, 5.69], [6.5, 10.08, 8.43], [4.34, 9.5, 6.72], [5.5, 7.4, 7.33], [7.25, 10.87, 3.34], [2.44, 3.39, 8.88], [3.75, 8.7, 9.41], [6.61, 1.0, 1.18], [0.89, 1.78, 10.29], [7.4, 0.94, 9.71], [8.26, 4.62, 9.14], [2.93, 6.25, 8.4], [6.03, 10.81, 5.65], [6.8, 7.92, 2.09], [4.51, 0.99, 7.8], [6.16, 2.99, 4.84], [9.9, 2.09, 8.54], [7.01, 2.68, 7.84], [0.42, 6.6, 5.02], [2.43, 10.94, 6.16], [6.91, 3.41, 10.74], [8.91, 8.91, 3.85], [4.59, 7.53, 0.82], [10.0, 10.79, 10.66], [10.0, 11.09, 4.62], [1.96, 9.13, 0.65], [8.1, 9.63, 6.31], [6.18, 6.09, 3.7], [5.01, 5.03, 0.11], [0.52, 8.78, 9.59], [0.88, 1.62, 7.08], [2.69, 3.75, 0.31], [4.67, 2.19, 10.47], [10.39, 6.86, 7.34], [11.0, 8.12, 2.31], [9.18, 4.08, 6.24], [5.96, 3.82, 2.34], [9.1, 6.3, 4.81], [8.22, 9.34, 0.65], [1.37, 4.59, 6.14], [8.93, 6.55, 2.32], [10.79, 4.31, 4.21], [1.68, 6.43, 2.95], [4.5, 9.96, 1.78], [1.3, 1.79, 1.65], [10.09, 2.12, 2.41], [3.53, 7.01, 5.78], [6.54, 7.93, 5.17], [6.65, 5.13, 6.36], [3.98, 1.57, 4.78], [9.12, 9.0, 8.74], [0.79, 1.62, 4.49], [7.3, 7.17, 10.08], [10.83, 10.24, 6.98], [1.6, 8.42, 7.28], [7.21, 5.68, 0.83], [2.31, 3.82, 3.43], [9.33, 2.54, 11.03], [2.34, 6.19, 11.11], [11.07, 4.4, 8.1], [3.55, 11.11, 10.64], [10.89, 10.65, 1.8], [6.0, 10.05, 10.79], [4.1, 2.11, 1.85], [3.91, 5.41, 2.45], [0.32, 4.66, 1.76]], "Ta": [[2.17, 5.21, 1.48], [0.67, 2.75, 8.52], [5.79, 2.61, 0.92], [5.42, 6.25, 5.62], [3.72, 9.19, 0.16], [10.83, 8.61, 7.96], [4.23, 0.31, 6.12], [5.5, 6.14, 1.72], [6.27, 9.15, 6.82], [3.3, 7.92, 7.69], [8.25, 7.38, 0.59], [7.45, 3.27, 6.16], [10.71, 5.25, 6.31], [10.7, 9.67, 3.36], [7.9, 7.28, 3.86], [6.7, 5.27, 9.99], [0.43, 2.88, 3.18], [8.08, 10.98, 4.99], [8.38, 2.68, 9.4], [0.66, 0.18, 5.77]]}}, "density": {"method": "The volume that VASP's r²SCAN+rVV10 gave after the learned potential's quench.", "known_error": "It was 4% from the measured density (root mean square) in 45 oxide glasses and dense films.", "g_per_cm3": 7.79}, "thermal_conductivity": {"method": "Calculated by the harmonic theory of Allen and Feldman, in r²SCAN+rVV10 without spin, by our plane-wave PAW DFT code. That relaxed the cell's atoms again at its volume, to 0.003 eV/Å, and found its force constants by perturbation theory, at 500 eV and Γ. They were interpolated to 4×4×4 wavevectors, with the long-ranged forces of the Born charges. A mode's diffusivity sums its couplings to the others by the heat flux, and we gave that sum's delta function a Gaussian's standard deviation of 1.1 meV, which is four spacings of the lower half of the modes. The modes have Bose–Einstein statistics, and the structure is frozen at every temperature. Anharmonicity, the long free paths of sound waves, any electrons' heat and a film's interfaces are left out.", "known_error": "It usually reads low, and it failed its check on films. For about 55 bulk oxide glasses at room temperature, it gave a median 0.8 of the measured value, and 0.65 to 1.1 for eight in ten. About a quarter of those were measured as diffusivities, which we multiplied by our own heat capacities. For 19 oxide and nitride films the median was 0.8 too, but that range was 0.5 to 1.6, and it predicted the changes between one laboratory's films no better than assuming none. In–Zn and In–Ga–Zn oxides read 0.45 to 0.75, and no oxide of Hf or Zr could be checked. Other temperatures are nearly unchecked, and the cold values can be much lower still, as Si₃N₄'s was at 100 K.", "cautions": ["Some of these results are doubtful; see the notes after them."], "at_300_k_w_per_m_k": 0.661, "along_x_y_and_z_at_300_k_w_per_m_k": [0.652, 0.649, 0.683], "by_temperature_w_per_m_k": {"100 K": 0.349, "150 K": 0.466, "200 K": 0.551, "250 K": 0.614, "300 K": 0.661, "400 K": 0.722, "500 K": 0.757, "600 K": 0.779}, "notes_on_the_results": {"cautions": ["In this cell, some interpolated modes away from Γ are imaginary, and are left out."]}}, "dielectric_response": {"method": "Perturbation theory in r²SCAN+rVV10 by our DFT code, on a shifted 2×2×2 mesh, with the ions' part from the harmonic modes at Γ. One soft mode can dominate that part in a cell.", "known_error": "These weren't themselves checked against measurements. In 356 oxide cells both constants were a median 2% above those of a method in VASP, whose static constant erred by about 25% against measured oxides. That one was 1.6 to 1.8 times too high for five of nine films with much La or Zr, and only 0.4 to 0.6 of the four highest measured constants, those of Nb₂O₅, SrTa₂O₆, LaLuO₃ and a bismuth borate.", "electronic_dielectric_constant": 4.13, "static_dielectric_constant": 16.9, "mean_born_charges_e": {"Hf": 5.11, "O": -2.43, "Ta": 5.94}}, "run_times": ["r²SCAN+rVV10 relaxation, perturbation theory with a field and Allen–Feldman sums in our DFT code (100 atoms): 705 s on 16 vCPUs (AMD EPYC)."]}